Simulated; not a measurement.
{"formula": "ZnGa3ON3", "space_group": "P1", "property": "point defect", "of": {"defect": "F on O's site", "site": ["O", "1a", 0.4846, 0.4846, 0.7016]}, "method": {"name": "r²SCAN supercell at one k-point, searched from several starting structures in PBEsol, relaxed in VASP, given its energies by single points in our DFT code, corrected for its size, and set against HSE06's band edges", "program": "VASP 6.6.1 for the supercells' structures, with our DFT code for their energies, our DFT code for the band edges and the permittivity, and pydefect 0.10.1 for the correction", "known_error": "Twenty donors' levels were 0.15 eV from measured ones on average, but the seven deeper than 0.1 eV were 0.4 off and the worst 1.4; formation energies were 0.5 eV off for Schottky and Frenkel pairs, nearly all in halides, and a like calculation of neutral oxygen vacancies was 0.8 eV off. All those tests but the oxygen vacancies' had VASP's energies for the supercells, and not our DFT code's. The cells weren't relaxed again in our DFT code, which would usually change the energies only slightly."}, "notes": ["The remaining notes are on the crystal's structure and ground state.", "The gap of an oxide of Zn, Cd, In or tetravalent Sn in r²SCAN is often half the real one."], "caution": "Some of these results are doubtful; see the notes after them.", "structure": {"cell": {"a": 6.395, "b": 6.395, "c": 10.393, "alpha": 90.03, "beta": 90.05, "gamma": 119.99}, "sites": [["Zn", "1a", 0, 0, 0], ["Zn", "1a", 0.1609, 0.8238, 0.2469], ["Zn", "1a", 0.4902, 0.496, 0.4992], ["Zn", "1a", 0.6615, 0.8387, 0.7503], ["Ga", "1a", 0.1494, 0.3239, 0.7559], ["Ga", "1a", 0.1569, 0.3376, 0.2557], ["Ga", "1a", 0.1579, 0.8303, 0.7543], ["Ga", "1a", 0.4832, 0.9973, 0.0055], ["Ga", "1a", 0.4829, 0.487, 0.0044], ["Ga", "1a", 0.5011, 0.0031, 0.5057], ["Ga", "1a", 0.6481, 0.828, 0.2561], ["Ga", "1a", 0.6577, 0.3231, 0.7541], ["Ga", "1a", 0.6584, 0.3285, 0.2543], ["Ga", "1a", 0.983, 0.4841, 0.5039], ["Ga", "1a", 0.985, 0.0023, 0.5061], ["Ga", "1a", 0.9913, 0.4963, 0.0042], ["O", "1a", 0.1554, 0.8286, 0.4501], ["O", "1a", 0.4846, 0.4846, 0.7016], ["O", "1a", 0.6442, 0.8216, 0.9498], ["O", "1a", 0.9831, 1.0011, 0.1995], ["N", "1a", 0.1498, 0.326, 0.4403], ["N", "1a", 0.1599, 0.338, 0.9402], ["N", "1a", 0.16, 0.8228, 0.9407], ["N", "1a", 0.4841, 0.9993, 0.69], ["N", "1a", 0.4898, 0.4957, 0.1915], ["N", "1a", 0.4992, 0.0016, 0.1899], ["N", "1a", 0.6564, 0.3294, 0.9406], ["N", "1a", 0.6594, 0.3262, 0.4404], ["N", "1a", 0.6602, 0.8367, 0.441], ["N", "1a", 0.9837, 0.4865, 0.19], ["N", "1a", 0.9896, 0.4962, 0.6905], ["N", "1a", 0.9998, 0.9996, 0.6908]], "relaxed_in": "r²SCAN", "starting_structure": "a calculated one from the Open Quantum Materials Database"}, "values": {"host_band_gap_eV": 2.61, "stable_charges": [1, 0], "transition_levels": [{"charges": "+1/0", "above_valence_band_eV": 2.58, "below_conduction_band_eV": 0.03, "kind": "shallow donor"}], "formation_energy_with_fermi_level_at_valence_band_top_eV": {"+1": -1.01, "0": 1.58}, "formation_energy_with_fermi_level_in_mid_gap_eV": 0.3, "growth_for_these_energies": {"chemical_potentials_from_elements_at_0_K_eV": {"F": -3.89, "O": -3.31}, "in_equilibrium_with": ["the phases into which the crystal would decompose, in its place", "elemental Zn", "solid GaN from the Materials Project", "solid ZnGaON from our own calculations", "solid ZnF₂ from the Materials Project", "solid ZnGa₂O₄ from the Materials Project"]}}, "ground_state": {"method": "r²SCAN", "program": "our DFT code", "energy_above_hull_meV_per_atom": 32, "magnetic_order": "none"}, "notes_on_the_results": {"notes": ["Charges from +1 to −1 were calculated, in a supercell of 96 atoms whose images lie 11.1 Å apart. There, at one mean-value k-point, away from Γ, VASP relaxed 13 defect structures with PBEsol, and then, with r²SCAN, the best at each charge that the defect held. A relaxation stops, often at its first step in the second functional, once it is predicted to gain under 4 meV more in the first or 8 meV in the second, and that gain is counted. One that runs out of steps may have up to 50 meV left. The size correction (after Kumagai and Oba) uses a static permittivity of 9.6 to 10.9 by axis. Of three sites it is on the one that is lowest at a charge of +1, by 0.03 and 0.32 eV in PBEsol. Its other charges were started only there, and on another site its levels may differ. Of the four sites that O has, only three were calculated.", "Aligned by the mean electrostatic potential, HSE06's valence-band top lies 0.64 eV below r²SCAN's, and its conduction-band bottom 0.30 eV above r²SCAN's, whose gap is 1.67 eV with the supercell's settings. Unless it is said below, a deep level stays put while those edges move, so its depth changes by that edge's shift.", "The formation energies and levels are from single points in our DFT code with r²SCAN, at the same k-point, on the structures that VASP relaxed: the perfect cell's and the defect's at charges of +1 and −1. The elements' energies are our DFT code's too, as the chemical potentials are. The structures, the spins, the orbitals that decide which states count and the band masses are VASP's. So are r²SCAN's own gap and band edges above.", "The level (+1/0) is shallow: no deeper state of its electron was found by a search that began in PBEsol, and a hydrogen-like model with a calculated band mass of 0.19 free-electron masses binds it by roughly 0.026 eV.", "At a charge of +1, it has 2 Ga at 2.09 Å and 2 Zn at 2.21 to 2.33 Å, where O had 2 Ga at 1.94 Å and 2 Zn at 2.02 to 2.10 Å.", "By these energies the crystal can't form from N₂ and O₂ at 1000 K and 1 bar (−1.03 eV for N and −1.10 eV for O), so, of the growths that its competing phases allow, the one that needs the least of those gases is taken, whether or not it is the best. These energies put the crystal 32 meV per atom above its competing phases of other formulas, so it is taken as level with them, which narrows the chemical potentials' range or fixes them.", "At a charge of −1 the extra electrons spread widely from each of the search's usual starting structures that settled in PBEsol, whose conduction band lies too low. So four distorted starting structures were relaxed again at a k-point where that band lies 0.74 eV higher. The lowest structure that kept those electrons localised was relaxed in r²SCAN at the usual k-point, and kept them there too.", "With the Fermi level at the valence-band top, the formation energy is 5.41 eV at a charge of −1. By these runs that charge is never stable, and in a larger cell the defect may not keep it.", "With the Fermi level less than 1.01 eV above the valence-band top its energy is below zero, so it would form until it had pushed the Fermi level back.", "Only the nearest neighbours are listed, so longer bonds may be left out. HSE06 often makes so wide a gap too narrow, by a few tenths of an eV or, in the widest, by over 2 eV, so levels may lie further from one edge or both than is given, and one just inside the true gap may be missed. The edges' error also passes into the formation energies of charged states, and of those with a shallow or localised carrier."]}, "run_times": {"this_property": ["Our DFT code, r²SCAN single point (32 atoms, 32 k-points): 27 s on 4 vCPUs (Intel Xeon 6975P-C).", "Our DFT code, HSE06 single point (32 atoms, 32 k-points): 8.1 min on 16 vCPUs (AMD EPYC).", "Our DFT code, r²SCAN single point with band energies (32 atoms, 60 k-points, bands at 4 k-points): 56 s on 16 vCPUs (Intel Xeon).", "Our DFT code, r²SCAN DFPT Γ-point phonons, permittivity and Born charges with their ground state (32 atoms, 60 k-points, 120-point k-mesh for the density and further k-points of its own for the field's response): 13 min on 16 vCPUs (AMD EPYC).", "pydefect, finite-size charge corrections, 13 runs: 2 to 3 s each on 4 vCPUs (AMD EPYC), summing to 36 s.", "Our DFT code, r²SCAN single point, 3 runs (96 atoms, 1 k-point): from 30 s to 45 s (both of those: charged cell) on 4 vCPUs (Intel Xeon), summing to 1.9 min.", "Its runs, timed or not, include those on the perfect crystal, and any on an element, but not those behind its hull of competing phases."]}}